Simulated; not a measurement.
{"formula": "Ni(SCN)2", "space_group": "C2/m", "property": "Bader charges", "method": {"name": "r²SCAN+rVV10, with Bader's analysis of the density", "program": "our DFT code", "known_error": "In our tests on over 100 crystals, our DFT code's and VASP's mean charges of an element differed by 0.01 e in the median, and by about 0.3 e at most, in perchlorates, where our DFT code's match a calculation with all the electrons."}, "notes": ["A Bader charge is not an oxidation state: in a salt it's usually smaller, and in an alloy it also counts how the atoms share the space.", "Our own script averages the atoms' charges, and gives any maximum of the density on a bond between two like atoms of a non-metal or metalloid to those atoms.", "The remaining notes are on the crystal's structure and ground state.", "Without a U, the gap in r²SCAN+rVV10 of a compound with moments on an open d shell can be several times too narrow.", "r²SCAN+rVV10 can choose the wrong magnetic order, or give one to a crystal that really has none."], "values": {"mean_charges_e": {"Ni": 1.08, "C": 0.62, "N": -1.39, "S": 0.23}, "mean_basin_volumes_Å3": {"Ni": 9.9, "C": 9.5, "N": 17.0, "S": 23.3}}, "structure": {"cell": {"a": 10.399, "b": 3.607, "c": 6.087, "beta": 106.73}, "sites": [["Ni", "2a", 0, 0, 0], ["C", "4i", 0.2347, 0, 0.7869], ["N", "4i", 0.1327, 0, 0.8304], ["S", "4i", 0.3812, 0, 0.7349]], "relaxed_in": "r²SCAN+rVV10", "starting_structure": "a measured one from the Crystallography Open Database"}, "ground_state": {"method": "r²SCAN+rVV10", "program": "our DFT code", "energy_above_hull_meV_per_atom": 313, "magnetic_order": "antiferromagnetic"}, "run_times": {"this_property": ["Our DFT code, r²SCAN+rVV10 single point with Bader charges (14 atoms, 180 k-points, spin-polarised): 40 s on 16 vCPUs (AMD EPYC)."]}}